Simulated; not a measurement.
{"formula": "Sc3Pt2Ga", "space_group": "P4/mmm", "property": "Bader charges", "method": {"name": "r²SCAN, with Bader's analysis of the density", "program": "our DFT code", "known_error": "In our tests on over 100 crystals, our DFT code's and VASP's mean charges of an element differed by 0.01 e in the median, and by about 0.3 e at most, in perchlorates, where our DFT code's match a calculation with all the electrons."}, "notes": ["Sites are numbered by element in the order of the structure's list, and are given only where an element's atoms differ by 0.05 e or more.", "A Bader charge is not an oxidation state: in a salt it's usually smaller, and in an alloy it also counts how the atoms share the space.", "Our own script averages the atoms' charges, and gives any maximum of the density on a bond between two like atoms of a non-metal or metalloid to those atoms.", "Electrons between the atoms, as in an electride, count as an atom's unless the density has a maximum there.", "The values leave out spin–orbit coupling."], "structure": {"cell": {"a": 3.359, "c": 9.569}, "sites": [["Sc", "1a", 0, 0, 0], ["Sc", "2g", 0, 0, 0.3273], ["Pt", "2h", 0.5, 0.5, 0.1679], ["Ga", "1d", 0.5, 0.5, 0.5]], "relaxed_in": "r²SCAN", "starting_structure": "a calculated one from the Alexandria database"}, "values": {"mean_charges_e": {"Sc": 1.6, "Pt": -1.81, "Ga": -1.17}, "charges_of_unlike_sites_e": {"Sc1": 1.68, "Sc2": 1.56}, "mean_basin_volumes_Å3": {"Sc": 10.7, "Pt": 26.2, "Ga": 23.6}}, "ground_state": {"method": "r²SCAN", "program": "our DFT code", "energy_above_hull_meV_per_atom": 35, "magnetic_order": "none"}, "run_times": {"this_property": ["Our DFT code, r²SCAN single point with Bader charges (6 atoms, 864 k-points): 18 s on 4 vCPUs (Intel Xeon)."]}}